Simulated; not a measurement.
{"formula": "InGaP2", "space_group": "R3m", "property": "point defect", "of": {"defect": "P on Ga's site"}, "method": {"name": "r²SCAN supercell at one k-point, searched from several starting structures in PBEsol, corrected for its size, and set against HSE06's band edges", "program": "VASP 6.6.1, with our DFT code for the band edges and the permittivity, and pydefect 0.10.1 for the correction", "known_error": "This sort of defect wasn't checked systematically, but donors' levels deeper than 0.1 eV were 0.4 eV from measured ones on average, and anion vacancies' 0.6 eV; formation energies were 0.5 eV off for Schottky and Frenkel pairs, nearly all in halides, and a like calculation of neutral oxygen vacancies was 0.8 eV off."}, "notes": ["Charges from +2 to −4 were calculated, in a supercell of 48 atoms whose images lie 10.6 Å apart. There, at one mean-value k-point, away from Γ, VASP relaxed 27 defect structures with PBEsol, and then, with r²SCAN, the best at each charge that the defect held. A relaxation stops, often at its first step in the second functional, once it is predicted to gain under 4 meV more in the first or 8 meV in the second, and that gain is counted. One that runs out of steps may have up to 50 meV left. The size correction (after Kumagai and Oba) uses a static permittivity of 12.2 to 12.4 by axis.", "Only the nearest neighbours are listed, so longer bonds may be left out."], "caution": "Some of these results are doubtful; see the notes after them.", "values": {"host_band_gap_eV": 1.49, "stable_charges": [2, 1, 0], "transition_levels": [{"charges": "+2/+1", "above_valence_band_eV": 0.55, "below_conduction_band_eV": 0.94}, {"charges": "+1/0", "above_valence_band_eV": 0.85, "below_conduction_band_eV": 0.64}], "formation_energy_with_fermi_level_at_valence_band_top_eV": {"+2": 0.5, "+1": 1.05, "0": 1.89, "-1": 3.56, "-2": 5.37}, "formation_energy_with_fermi_level_in_mid_gap_eV": 1.79, "growth_for_these_energies": {"favours_the_defect": "most", "chemical_potentials_from_elements_at_0_K_eV": {"P": 0.0, "Ga": -1.05}, "in_equilibrium_with": ["the phases into which the crystal would decompose, in its place", "elemental P", "solid GaP from the Materials Project"]}, "opposite_growth": {"chemical_potentials_from_elements_at_0_K_eV": {"P": -0.76, "Ga": -0.3}, "in_equilibrium_with": ["the phases into which the crystal would decompose, in its place", "elemental In", "solid GaP from the Materials Project", "solid InP from the Materials Project"], "adds_to_formation_energy_eV": 1.51}, "unpaired_electrons": {"+2": 0, "+1": 1, "0": 0}, "capture_of_a_carrier": {"charge_before": 0, "captures": "hole", "zero_phonon_line_eV": 0.85, "relaxation_energy_eV": 0.19, "mean_phonon_energy_meV": 30, "huang_rhys_factor": 6.2, "classical_barrier_to_nonradiative_capture_eV": 0.59, "emission_peak_if_radiative_eV": 0.66, "emission_width_at_300_K_eV": 0.24}}, "structure": {"cell": {"a": 4.014, "c": 19.761}, "sites": [["In", "3a", 0, 0, 0], ["Ga", "3a", 0, 0, 0.4997], ["P", "3a", 0, 0, 0.1293], ["P", "3a", 0, 0, 0.6187]], "relaxed_in": "r²SCAN", "starting_structure": "a calculated one from the Materials Project"}, "ground_state": {"method": "r²SCAN", "program": "our DFT code", "energy_above_hull_meV_per_atom": 42, "magnetic_order": "none"}, "notes_on_the_results": {"notes": ["Aligned by the mean electrostatic potential, HSE06's valence-band top lies 0.25 eV below r²SCAN's, and its conduction-band bottom 0.17 eV above r²SCAN's, whose gap is 1.07 eV with the supercell's settings. Unless it is said below, a deep level stays put while those edges move, so its depth changes by that edge's shift.", "No negative state was found to be stable in the gap (though the crossing (0/−1) lies only 0.18 eV inside the conduction band).", "At a charge of +2, it has 4 P at 2.19 to 2.31 Å, where Ga had 4 P at 2.35 to 2.43 Å. At a charge of +1, with one unpaired electron and 59% of the atoms' spin on two P, it has 4 P at 2.22 to 2.63 Å, where Ga had 4 P at 2.35 to 2.43 Å. At a charge of 0, it has 3 P at 2.26 to 2.35 Å, where Ga had 4 P at 2.35 to 2.43 Å (of which 1 P is now 2.82 Å away).", "At a charge of −2 it or the atoms near it can rearrange, but the best such structure that was found misses being stable by 0.50 eV where it comes nearest: it has 3 P at 2.22 to 2.55 Å, where Ga had 4 P at 2.35 to 2.43 Å (of which 1 P is now 3.14 Å away), and lies 0.8 Å off the site.", "These energies put the crystal 42 meV per atom above its competing phases of other formulas, so it is taken as level with them, which narrows the chemical potentials' range or fixes them.", "At a charge of 0 the defect can capture a hole from the valence-band top, which frees 0.85 eV. The atoms then move, by 2.6 amu^½ Å in mass-weighted distance, and give 0.19 eV to phonons, so the emission peaks at 0.66 eV. Of that relaxation, 0.03 eV is the correction for the cell's size, mostly for the ions' polarisation beyond it. The motion and its forces are only those within the cell. By the forces that set off that motion, the phonons' mean energy is 30 meV, and so the Huang–Rhys factor is 6.2. That makes the band 0.18 eV wide at half its height in the cold, and 0.24 eV at 300 K. The two states' parabolas cross 0.59 eV up, which is the classical barrier to capture without light. Any error in HSE06's gap passes into these energies. Stiff modes rule the phonons' mean energy, so the Huang–Rhys factor is a lower bound. In our tests in GaN, this method's emission peaks were 0.15 to 0.9 eV too low.", "With the Fermi level at the valence-band top, the formation energy is 7.80 eV at a charge of −3 and 10.07 eV at −4. By these runs those charges are never stable, and in a larger cell the defect may not keep them.", "The remaining notes are on the crystal's structure and ground state.", "Another structure of this formula, one from Alexandria in space group I-42d, lies 30 meV per atom below the crystal.", "At its size, the gap in r²SCAN is typically 20 to 40% too narrow, by our tests, and can be under half the real one."]}, "run_times": {"this_property": ["Our DFT code, r²SCAN single point (4 atoms, 108 k-points): 6 s on 4 vCPUs (AMD EPYC).", "Our DFT code, HSE06 single point with band energies (4 atoms, 196 k-points, bands at 1 k-point): 26 s on 16 vCPUs (AMD EPYC).", "Our DFT code, r²SCAN single point with band energies (4 atoms, 196 k-points, bands at 4 k-points): 5 s on 4 vCPUs (AMD EPYC).", "Our DFT code, r²SCAN DFPT Γ-point phonons, permittivity and Born charges with their ground state (4 atoms, 256 k-points, 864-point k-mesh for the density and further k-points of its own for the field's response): 25 s on 16 vCPUs (AMD EPYC).", "pydefect, finite-size charge corrections, 30 runs: 2 to 3 s each on 4 vCPUs, summing to 77 s.", "Its runs, timed or not, include those on the perfect crystal, and any on an element, but not those behind its hull of competing phases."]}}